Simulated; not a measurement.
{"formula": "RbInI4", "space_group": "R3c", "property": "effective masses", "method": {"name": "r²SCAN+rVV10 without spin–orbit coupling or phonons, as the bare bands' conductivity masses, averaged over each edge's carriers at 300 K", "program": "The DFT code and BoltzTraP2 26.3.1", "known_error": "We have no test on bands as narrow as its holes', whose masses depend strongly on the functional, and whose real carriers often hop as small polarons, while in our tests the electrons' masses of 12 semiconductors were 8% off HSE06's."}, "notes": ["A carrier's mass is the harmonic mean over directions.", "The distance to the next band is the least at one k-point, among the states within 0.1 eV of the edge.", "A density-of-states mass gives the effective density of states at 300 K, and can lie under the conductivity mass where a band isn't parabolic.", "Spin–orbit coupling on its heavy atoms can change the masses markedly.", "Spin–orbit coupling splits a degenerate valence top, and can make the holes' density-of-states mass lighter.", "The remaining notes are on the crystal's structure and ground state.", "The gap of a halide in r²SCAN+rVV10 is typically 25 to 35% too narrow, by our tests.", "With spin–orbit coupling a gap in r²SCAN+rVV10 is usually too narrow, so it needn't be nearer the real one than the gap without."], "caution": "The crystal's structure or ground state is in some doubt; see the notes after the results.", "values": {"electron_mass_mₑ": 1.1, "electron_masses_by_direction_mₑ": {"in the ab plane": 1.0, "along c": 1.2}, "electron_density_of_states_mass_mₑ": 0.89, "effective_density_of_conduction_states_at_300_K_per_cm3": 2.1e+19, "conduction_bottom_at": "Γ", "distance_to_the_next_conduction_band_eV": 0.06, "hole_mass_mₑ": 4.1, "hole_masses_by_direction_mₑ": {"in the ab plane": 4.0, "along c": 4.3}, "hole_density_of_states_mass_mₑ": 4.4, "effective_density_of_valence_states_at_300_K_per_cm3": 2.3e+20, "valence_top_at": "Γ", "distance_to_the_next_valence_band_eV": 0.0}, "structure": {"cell": {"a": 24.139, "c": 9.738}, "sites": [["Rb", "18b", 0.0084, 0.2145, 0], ["In", "18b", 0.0136, 0.1996, 0.5226], ["I", "18b", 0.0392, 0.115, 0.3934], ["I", "18b", 0.0448, 0.4928, 0.3423], ["I", "18b", 0.0607, 0.3876, 1.001], ["I", "18b", 0.1997, 0.4444, 0.3611]], "relaxed_in": "r²SCAN+rVV10", "starting_structure": "a measured one from the Crystallography Open Database"}, "ground_state": {"method": "r²SCAN+rVV10", "program": "dft", "energy_above_hull_meV_per_atom": 0, "magnetic_order": "none"}, "notes_on_the_results": {"notes": ["Two bands meet at the valence top, to within 5 meV.", "The remaining notes are on the crystal's structure and ground state.", "Learned potentials relaxed some other structures of this formula and put them higher, and DFT didn't calculate them, so one may still be lower.", "The ground state's band edges weren't searched for again with spin–orbit coupling, so its gap with that may be too wide."]}, "run_times": {"this_property": ["r²SCAN+rVV10 single point with band energies, 5 runs (36 atoms, 7 k-points): from 56 s (bands at 6 k-points) to 30 min (bands at 320 k-points) on 16 vCPUs (Intel Xeon), summing to 50 min.", "BoltzTraP2, band interpolation and Boltzmann transport (36 atoms, 24 bands, 37 irreducible k-points): 4 s on 4 vCPUs (AMD EPYC).", "Together these used 13 vCPU-hours."]}}